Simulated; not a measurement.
{"formula": "K3InV2Cl9", "space_group": "P-3m1", "property": "magnetic ground state among collinear orders", "method": {"name": "r²SCAN+U+rVV10 (U = 1 eV on V)", "program": "dft", "known_error": "On oxides and halides with a U in our tests, it told rightly whether a magnet has a net moment or is an antiferromagnet in 158 of 184, missed measured ordered moments by 0.3 μB on average, and gave an order to 10 of 11 that really have none. Its competing phases and elements may have used any of our builds. Put on one zero, their energies agreed within 0.13 meV per atom in nine of ten, but about one magnetic run in fifty ended in another state."}, "notes": ["The moments are spins alone, and a site's is that within a sphere whose radius is about 0.4 of its atom's shortest bond.", "In our tests on five chlorides and bromides, the gap in r²SCAN with a U was up to 1.5 eV too narrow."], "caution": "Some of these results are doubtful; see the notes after them.", "values": {"magnetic_order": "antiferromagnetic", "kind_of_order_is_decided_in_this_method": false, "net_moment_μB_per_formula_unit": 0.0, "site_moments_μB": {"V": [2.1, -2.1]}, "list_of_orders": [{"order": "spins opposed in 1/3 of the V–V pairs at 5.02 Å and 2/3 at 8.08 Å", "energy_meV_per_magnetic_atom": -1.2}, {"order": "the ground state's order (spins opposed in 2/3 of the V–V pairs at 5.02 Å and 2/3 at 8.08 Å)", "energy_meV_per_magnetic_atom": -0.9}, {"order": "spins opposed in none of the V–V pairs at 5.02 Å and all at 8.08 Å", "energy_meV_per_magnetic_atom": -0.6}, {"order": "spins opposed in 2/3 of the V–V pairs at 5.02 Å and 1/3 at 8.08 Å", "energy_meV_per_magnetic_atom": -0.5}, {"order": "parallel spins", "energy_meV_per_magnetic_atom": 0}, {"order": "spins opposed in all of the V–V pairs at 5.02 Å and none at 8.08 Å", "energy_meV_per_magnetic_atom": 21}]}, "structure": {"cell": {"a": 6.963, "c": 9.992}, "sites": [["K", "1a", 0, 0, 0], ["K", "2d", "1/3", "2/3", 0.2613], ["In", "1b", 0, 0, 0.5], ["V", "2d", "1/3", "2/3", 0.8504], ["Cl", "3e", 0.5, 0, 0], ["Cl", "6i", 0.1691, 0.8309, 0.7213]], "relaxed_in": "r²SCAN+U+rVV10 (U = 1 eV on V)", "starting_structure": "a calculated one from the Alexandria database"}, "ground_state": {"method": "r²SCAN+U+rVV10", "program": "dft", "energy_above_hull_meV_per_atom": 131}, "notes_on_the_results": {"notes": ["By their coarse meshes of k-points, the list's energies can be several meV off.", "The magnetic order is undecided, since a last start reached a state below the one that is given, and no other orders were tried there. Spins are opposed in 2/3 of the V–V pairs at 5.01 Å and in 2/3 at 6.96 Å. The spins form alternating (102) layers, 3.8 Å apart. The pairs that Cl bridges at over 140° are V–Cl–V at 5.01 Å (180°), 2/3 opposed.", "This is the lowest state, but for one that is told of below, found from 13 collinear starts. The list's distances and energies, per V, are from rougher runs with fewer k-points, on the structure relaxed from parallel spins. With the two compared states relaxed and with the full k-points, this state lies 7.3 meV per V below parallel spins. The order that is lowest in the list has no final run to set against this one, so the pattern of the opposed spins is in doubt. The list leaves out further states, from −0.1 up.", "Relaxed from bonds that are long and short in turn from ion to ion, which the starting structure's symmetry forbids, the crystal reaches a state with opposed spins that lies 359 meV per V below the state that is given, with a gap of about 0.5 eV. That shifts atoms by up to 1.06 Å, and the gain includes any tilts or other moves that come with it. So it would distort, and the values are the undistorted crystal's.", "In its magnetic order, a distortion strains the crystal by up to 1.1% and shifts atoms by up to 0.07 Å, which is averaged out in the structure that is given. Before that averaging, V has 6 Cl at 2.35 to 2.52 Å.", "The electrons with a U may settle in several states, and this is the lowest that a search found in this cell."]}}